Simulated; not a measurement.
{"formula": "Y4AsS3", "space_group": "Pm-3m", "property": "plasma frequency and Fermi velocity", "method": {"name": "r²SCAN", "program": "The DFT code and BoltzTraP2 26.3.1", "known_error": "In our tests on 28 metals, its plasma frequencies missed the measured ones by 13% in the median and were mostly too high, most of all in the magnets Fe and FeSn, at 1.7 and 2.6 times the measured."}, "notes": ["BoltzTraP2 interpolated the bands from 140 irreducible k-points. The sums over the Fermi surface are at 300 K, without spin–orbit coupling. The plasma frequency is Drude's, unscreened. All electrons are taken to have one mean free path λ, which isn't calculated. Correlations that make electrons heavier are left out."], "values": {"plasma_frequency_eV": 5.61, "rms_fermi_velocity_1e5_m_per_s": 8.41, "resistivity_times_mean_free_path_1e-16_ohm_m2": 13.4}, "structure": {"cell": {"a": 5.607}, "sites": [["Y", "1a", 0, 0, 0], ["Y", "3c", 0, 0.5, 0.5], ["As", "1b", 0.5, 0.5, 0.5], ["S", "3d", 0.5, 0, 0]], "relaxed_in": "r²SCAN", "starting_structure": "a calculated one from the Alexandria database"}, "ground_state": {"method": "r²SCAN", "program": "dft", "energy_above_hull_meV_per_atom": 0, "magnetic_order": "none"}, "notes_on_the_results": {"notes": ["On their own k-mesh, these sums have 0.38 states per eV and atom at the Fermi level."]}, "run_times": {"this_property": ["r²SCAN single point with band energies, 3 runs (8 atoms, 256 k-points): from 11 s (bands at 28 k-points) to 17 s (bands at 60 k-points) on 4 vCPUs (Intel Xeon), summing to 42 s.", "r²SCAN single point with band energies, 2 runs (8 atoms, 256 k-points, bands at 320 k-points): 11 to 14 s each on 16 vCPUs (Intel Xeon).", "BoltzTraP2, band interpolation and Boltzmann transport, 3 runs (8 atoms, 6 bands): from 10 s (60 irreducible k-points) to 12 s (140 irreducible k-points) on 4 vCPUs (AMD EPYC), summing to 34 s.", "Together these used 12 vCPU-minutes."]}}